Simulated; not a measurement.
{"formula": "Hg2CdS3", "space_group": "Cc", "property": "barrier to an ion's migration", "of": {"ion": "Cd", "charge": 2, "mechanism": "vacancy", "path": "the easiest"}, "method": {"name": "r²SCAN+rVV10 in a supercell, on paths from nudged elastic bands in the learned potential PET-MAD", "program": "The DFT code, with UPET 0.3.1 and ASE 3.30 for the paths", "known_error": "For doubly charged ions in crystals without moments we have compared only four barriers with measurements, which plain r²SCAN missed by 0.1 to 0.3 eV, three of them too low."}, "notes": ["The barrier is the least energy, above the lowest form of one isolated vacancy, at which the hops that were found join into an endless path. The energy to make the vacancy, its binding to other defects, and zero-point motion are left out.", "The supercell has 60 atoms and repeats every 11.8 Å, with the crystal's lattice held. The vacancy is made by removing Cd²⁺, against a uniform background charge, so no polaron goes with it.", "The potential's own figures, the neighbours at the saddle and the size corrections come from structures that the learned potential PET-MAD relaxed and DFT didn't. The potential was trained on r²SCAN, and has no notion of charge.", "Each energy has its own size correction, for the strain between the defect and its periodic copies, which the potential finds in a cell of 300 atoms. By a sum over point charges, the charge's interaction with its copies makes the barrier too high by about 0.5 eV divided by the static permittivity, which wasn't calculated.", "The search follows a limited number of forms and hops, and can miss a lower path.", "Fixed settings of the search for hops, unless a run says otherwise: BFGS relaxes the defect's forms to 0.015 eV/Å or for 150 steps, whichever comes first. Each hop is first relaxed halfway along, in up to 5 of the roomiest ways past the atoms in between. Only hops that may bear on a barrier, and a few more, get a band, by one of those ways. Another way gets one only if its middle lies below that band's top, so a lower way can be missed. A band starts with 5 to 9 images between its ends, and has springs of 1 eV/Å² and the improved tangent. FIRE moves it to 0.3 eV/Å or for 25 steps, and then, with its top image climbing and looser limits for the others, to 0.04 eV/Å or for 80 steps. A band that passes a resting place is split there. A top image that hasn't settled is then moved on its own, by BFGS. A hop is given up if its ends relax to other places, if over 0.12 eV/Å is left on its top image, or if an atom jumps over 2.2 Å between images. In a larger cell BFGS relaxes each form and saddle to 0.01 eV/Å or for 110 steps, with a saddle kept from moving along its unstable mode, or along its band if none is found. It counts as lost there if its fastest atom's distance to one of its 4 nearest neighbours changes by over 0.3 Å. Any band still running 120 minutes into the search is stopped, and so is any relaxation at 180 minutes.", "Fixed settings of the denser bands in PET-MAD: up to 12 hops that still have no saddle, and may decide the easiest path or the barrier that was asked for, get such bands from two starts, and keep the lower. Those have 7 to 35 images between their ends, whatever number the run has set, and springs of 5 eV/Å². FIRE moves them whole for up to 250 steps, and only then do their top images climb, by BFGS. They are given up 220 minutes into the search, and in this potential the search's other two limits on time are 180 minutes longer than usual.", "Fixed settings of DFT's correction of a hop: it takes up to 10 quasi-Newton steps, which start from the potential's force constants and move no atom over 0.2 Å. They end once the next is predicted to change the energy by under 0.02 eV, or 0.06 after the last that is allowed, and that change is added. A saddle whose first forces reach 0.15 eV/Å (rms) is also tested by a step off it, if any step is left.", "The values leave out spin–orbit coupling."], "caution": "Some of these results are doubtful; see the notes after them.", "structure": {"cell": {"a": 7.2, "b": 12.468, "c": 7.207, "beta": 109.52}, "sites": [["Hg", "4a", 0.0004, 0.0831, -0.0008], ["Hg", "4a", 0, 0.2507, 0.5], ["Cd", "4a", 0.4993, 0.0834, 0.4988], ["S", "4a", 0.3727, 0.4163, 0.1234], ["S", "4a", 0.3766, 0.0818, 0.1264], ["S", "4a", 0.3762, 0.249, 0.624]], "relaxed_in": "r²SCAN+rVV10", "starting_structure": "a calculated one from the Alexandria database"}, "values": {"barrier_eV": 0.71, "path_crosses_the_crystal": "along c", "hops_calculated_in_DFT": [{"between": "two Cd sites", "length_Å": 4.16, "direction": "in the bc plane", "saddle_above_the_lowest_form_eV": 0.71}], "neighbours_of_the_moving_ion": {"at_the_limiting_saddle": "3 S at 2.47 to 2.63 Å, 2 more S at 3.03 to 3.11 Å and 2 Hg at 3.50 to 3.55 Å", "nearest_other_atom_there": "S at 3.71 Å", "nearest_S_there_had_they_not_moved": "2.19 to 2.76 Å", "nearest_S_when_it_is_on_its_lattice_site": "4 at 2.53 Å"}, "size_correction_in_the_barrier_eV": -0.08, "by_the_learned_potential_alone": {"barrier_eV": 0.69, "energies_along_the_limiting_hop_without_size_correction_eV": [0.0, 0.07, 0.26, 0.59, 0.76, 0.69, 0.44, 0.11, 0.0], "limiting_hop_bows_by_Å": 0.7}}, "ground_state": {"method": "r²SCAN+rVV10", "program": "dft", "energy_above_hull_meV_per_atom": 32, "magnetic_order": "none"}, "notes_on_the_results": {"notes": ["For the vacancy and the saddle, DFT's energy is that of a structure which the potential relaxed and DFT didn't, since DFT's forces on it were already small.", "On the potential's vacancy and saddle, r²SCAN+rVV10 found forces of 0.05 eV/Å (rms), for which the change from relaxing, under 0.02 eV, was only estimated.", "Of 2 candidate hops, the potential has a finished band for each. With no correction for the cell's size, it has the limiting hop's top at 0.76 eV. The lowest hop that this calculation left to the potential is one of 5.88 Å, with its top at 1.64 eV.", "Joining hops into one network in all three directions takes 1.53 eV, by a calculation that rests partly on structures which only the potential relaxed. The search tries no hop longer than 6.3 Å, and the 1.53 eV hop is nearly that long, so it may have missed a lower path. The 1.53 eV is by Cd's own sites alone, and a path by way of Hg's is probably lower.", "To the potential this lattice is squeezed, with a mean pressure of 1.1 GPa, which can shift its own values.", "In the supercell the potential has 0.76 eV for the saddle that limits its own easiest path, and on the same structures, with no atom moved, a second potential, PET-OMat, has 0.83 eV.", "The remaining notes are on the crystal's structure and ground state.", "In r²SCAN+rVV10, a gap as narrow as this crystal's is often half the real one, or less."]}, "run_times": {"this_property": ["The learned potential PET-MAD, relaxations and nudged elastic bands for a vacancy's hops, then single points of the smaller cell in PET-OMat (59 atoms, at least 2 paths, minima and saddles relaxed again with 299 atoms): 4.4 min on 16 vCPUs (AMD EPYC).", "The learned potential PET-MAD, finite-difference Hessian to precondition DFT's steps, 2 runs (59 atoms): 31 s each on 4 vCPUs (Intel Xeon).", "r²SCAN+rVV10 single point, 2 runs (59 atoms, 4 k-points, charged cell): 18 to 25 s each on 16 vCPUs (AMD EPYC).", "Together these used 86 vCPU-minutes."]}}